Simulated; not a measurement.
{"formula": "C24H32Cl12N6O2Pd3", "space_group": "P-1", "property": "electric field gradients and quadrupole couplings", "method": {"name": "r²SCAN+rVV10", "program": "dft", "known_error": "In our tests on 74 crystals, 83 quadrupole couplings of various elements lay typically 10% from the measured ones, and within 25% four times in five, though small ones can be far off."}, "notes": ["The gradients are for atoms at rest. Vzz is the tensor's principal value of largest size. A coupling is the size of eQVzz/h, for the isotope's tabulated quadrupole moment Q (Stone, IAEA, INDC(NDS)-0833, 2021). A site's number counts its element's sites in the structure's order.", "Our tests had no ²H, and no ¹⁴N in a molecule. Where water or a CH₃, NH₃ or NH₄ group turns, a measured coupling is an average, and can be far smaller."], "caution": "Some of these results are doubtful; see the notes after them.", "structure": {"cell": {"a": 7.715, "b": 7.715, "c": 15.499, "alpha": 85.43, "beta": 80.57, "gamma": 78.72}, "sites": [["N", "2i", 0.1747, 0.8261, 0.7757], ["N", "2i", 0.2253, 0.2561, 0.5168], ["N", "2i", 0.3701, 0.6152, 0.0905], ["H", "2i", 0.1054, 0.9524, 0.7643], ["H", "2i", 0.1223, 0.787, 0.8398], ["H", "2i", 0.1178, 0.0869, 0.4532], ["H", "2i", 0.1438, 0.7431, 0.7337], ["H", "2i", 0.1758, 0.362, 0.4776], ["H", "2i", 0.1884, 0.4642, 0.0698], ["H", "2i", 0.2404, 0.8227, 0.5462], ["H", "2i", 0.2833, 0.4861, 0.8018], ["H", "2i", 0.3094, 0.7226, 0.0549], ["H", "2i", 0.3355, 0.4214, 0.5809], ["H", "2i", 0.3382, 0.198, 0.1508], ["H", "2i", 0.3843, 0.9448, 0.7961], ["H", "2i", 0.4045, 0.1775, 0.3324], ["H", "2i", 0.4446, 0.2387, 0.8883], ["H", "2i", 0.4785, 0.1704, 0.675], ["H", "2i", 0.4613, 0.4242, 0.3704], ["Pd", "1a", 0, 0, 0], ["Pd", "2i", 0.1017, 0.6793, 0.3064], ["C", "2i", 0.1933, 0.0956, 0.5053], ["C", "2i", 0.2627, 0.9529, 0.5564], ["C", "2i", 0.305, 0.4648, 0.1001], ["C", "2i", 0.3213, 0.2858, 0.577], ["C", "2i", 0.3698, 0.8235, 0.7684], ["C", "2i", 0.3682, 0.9769, 0.6179], ["C", "2i", 0.3956, 0.1465, 0.6288], ["C", "2i", 0.3892, 0.3204, 0.1455], ["C", "2i", 0.3997, 0.5054, 0.828], ["C", "2i", 0.4532, 0.8185, 0.6704], ["C", "2i", 0.4603, 0.6659, 0.8185], ["C", "2i", 0.4869, 0.3654, 0.8751], ["O", "2i", 0.4273, 0.6631, 0.6368], ["Cl", "2i", 0.0365, 0.709, 0.9633], ["Cl", "2i", 0.027, 0.4001, 0.3361], ["Cl", "2i", 0.0706, 0.2544, 0.8033], ["Cl", "2i", 0.1929, 0.9488, 0.2776], ["Cl", "2i", 0.2593, 0.6253, 0.4236], ["Cl", "2i", 0.3053, 0.9789, 0.9826]], "relaxed_in": "r²SCAN+rVV10", "starting_structure": "a measured one from the Crystallography Open Database"}, "values": {"sites": {"N1": {"Vzz_1e21_V_per_m2": 2.61, "asymmetry": 0.56, "isotope": "14N", "quadrupole_coupling_size_MHz": 1.29, "highest_NQR_line_MHz": 1.15}, "N2": {"Vzz_1e21_V_per_m2": 1.69, "asymmetry": 0.35, "isotope": "14N", "quadrupole_coupling_size_MHz": 0.836, "highest_NQR_line_MHz": 0.7}, "N3": {"Vzz_1e21_V_per_m2": 1.7, "asymmetry": 0.06, "isotope": "14N", "quadrupole_coupling_size_MHz": 0.842, "highest_NQR_line_MHz": 0.645}, "H1": {"Vzz_1e21_V_per_m2": 2.84, "asymmetry": 0.04, "isotope": "2H", "quadrupole_coupling_size_MHz": 0.196, "highest_NQR_line_MHz": 0.149}, "H2": {"Vzz_1e21_V_per_m2": 2.23, "asymmetry": 0.04, "isotope": "2H", "quadrupole_coupling_size_MHz": 0.154, "highest_NQR_line_MHz": 0.117}, "H3": {"Vzz_1e21_V_per_m2": 2.73, "asymmetry": 0.08, "isotope": "2H", "quadrupole_coupling_size_MHz": 0.188, "highest_NQR_line_MHz": 0.145}, "H4": {"Vzz_1e21_V_per_m2": 2.82, "asymmetry": 0.01, "isotope": "2H", "quadrupole_coupling_size_MHz": 0.195, "highest_NQR_line_MHz": 0.147}, "H5": {"Vzz_1e21_V_per_m2": 2.9, "asymmetry": 0.11, "isotope": "2H", "quadrupole_coupling_size_MHz": 0.2, "highest_NQR_line_MHz": 0.156}, "H6": {"Vzz_1e21_V_per_m2": 2.68, "asymmetry": 0.06, "isotope": "2H", "quadrupole_coupling_size_MHz": 0.185, "highest_NQR_line_MHz": 0.142}, "H7": {"Vzz_1e21_V_per_m2": 2.78, "asymmetry": 0.05, "isotope": "2H", "quadrupole_coupling_size_MHz": 0.192, "highest_NQR_line_MHz": 0.147}, "H8": {"Vzz_1e21_V_per_m2": 2.73, "asymmetry": 0.08, "isotope": "2H", "quadrupole_coupling_size_MHz": 0.189, "highest_NQR_line_MHz": 0.145}, "H9": {"Vzz_1e21_V_per_m2": 2.73, "asymmetry": 0.13, "isotope": "2H", "quadrupole_coupling_size_MHz": 0.189, "highest_NQR_line_MHz": 0.148}, "H10": {"Vzz_1e21_V_per_m2": 2.75, "asymmetry": 0.09, "isotope": "2H", "quadrupole_coupling_size_MHz": 0.19, "highest_NQR_line_MHz": 0.147}, "H11": {"Vzz_1e21_V_per_m2": 2.76, "asymmetry": 0.08, "isotope": "2H", "quadrupole_coupling_size_MHz": 0.191, "highest_NQR_line_MHz": 0.147}, "H12": {"Vzz_1e21_V_per_m2": 2.58, "asymmetry": 0.06, "isotope": "2H", "quadrupole_coupling_size_MHz": 0.179, "highest_NQR_line_MHz": 0.137}, "H13": {"Vzz_1e21_V_per_m2": 2.48, "asymmetry": 0.04, "isotope": "2H", "quadrupole_coupling_size_MHz": 0.171, "highest_NQR_line_MHz": 0.13}, "H14": {"Vzz_1e21_V_per_m2": 2.68, "asymmetry": 0.08, "isotope": "2H", "quadrupole_coupling_size_MHz": 0.185, "highest_NQR_line_MHz": 0.142}, "H15": {"Vzz_1e21_V_per_m2": 2.76, "asymmetry": 0.07, "isotope": "2H", "quadrupole_coupling_size_MHz": 0.191, "highest_NQR_line_MHz": 0.147}, "H16": {"Vzz_1e21_V_per_m2": 3.51, "asymmetry": 0.16, "isotope": "2H", "quadrupole_coupling_size_MHz": 0.242, "highest_NQR_line_MHz": 0.192}, "Pd1": {"Vzz_1e21_V_per_m2": null}, "Pd2": {"Vzz_1e21_V_per_m2": null}, "C1": {"Vzz_1e21_V_per_m2": -3.42, "asymmetry": 0.74}, "C2": {"Vzz_1e21_V_per_m2": 3.33, "asymmetry": 0.37}, "C3": {"Vzz_1e21_V_per_m2": -3.82, "asymmetry": 0.78}, "C4": {"Vzz_1e21_V_per_m2": -3.6, "asymmetry": 0.77}, "C5": {"Vzz_1e21_V_per_m2": 3.27, "asymmetry": 0.43}, "C6": {"Vzz_1e21_V_per_m2": 3.82, "asymmetry": 0.23}, "C7": {"Vzz_1e21_V_per_m2": 3.18, "asymmetry": 0.24}, "C8": {"Vzz_1e21_V_per_m2": 3.13, "asymmetry": 0.2}, "C9": {"Vzz_1e21_V_per_m2": 3.02, "asymmetry": 0.24}, "C10": {"Vzz_1e21_V_per_m2": 2.78, "asymmetry": 0.63}, "C11": {"Vzz_1e21_V_per_m2": 3.53, "asymmetry": 0.37}, "C12": {"Vzz_1e21_V_per_m2": -3.49, "asymmetry": 0.8}, "O": {"Vzz_1e21_V_per_m2": 16.6, "asymmetry": 0.96, "isotope": "17O", "quadrupole_coupling_size_MHz": 10.3, "highest_NQR_line_MHz": 2.74}, "Cl1": {"Vzz_1e21_V_per_m2": 16.0, "asymmetry": 0.36, "Vzz_axis": "at 89° to the line to its nearest atom, an H", "isotope": "35Cl", "quadrupole_coupling_size_MHz": 31.6, "highest_NQR_line_MHz": 16.1}, "Cl2": {"Vzz_1e21_V_per_m2": 16.9, "asymmetry": 0.1, "Vzz_axis": "towards a neighbouring Pd", "isotope": "35Cl", "quadrupole_coupling_size_MHz": 33.4, "highest_NQR_line_MHz": 16.7}, "Cl3": {"Vzz_1e21_V_per_m2": 19.5, "asymmetry": 0.14, "Vzz_axis": "towards a neighbouring Pd", "isotope": "35Cl", "quadrupole_coupling_size_MHz": 38.5, "highest_NQR_line_MHz": 19.3}, "Cl4": {"Vzz_1e21_V_per_m2": 18.6, "asymmetry": 0.18, "Vzz_axis": "towards a neighbouring Pd", "isotope": "35Cl", "quadrupole_coupling_size_MHz": 36.8, "highest_NQR_line_MHz": 18.5}, "Cl5": {"Vzz_1e21_V_per_m2": 14.4, "asymmetry": 0.33, "Vzz_axis": "towards a neighbouring Pd", "isotope": "35Cl", "quadrupole_coupling_size_MHz": 28.5, "highest_NQR_line_MHz": 14.5}, "Cl6": {"Vzz_1e21_V_per_m2": 16.8, "asymmetry": 0.28, "Vzz_axis": "towards a neighbouring Pd", "isotope": "35Cl", "quadrupole_coupling_size_MHz": 33.2, "highest_NQR_line_MHz": 16.8}}}, "ground_state": {"method": "r²SCAN+rVV10", "program": "dft", "energy_above_hull_meV_per_atom": 173, "magnetic_order": "none"}, "notes_on_the_results": {"notes": ["In 10²¹ V/m², Vzz comes out as −18.4 (asymmetry 0.06) at Pd1 and −17.6 (asymmetry 0.04) at Pd2. That isn't given as a value, since it's what is left of large parts that cancel, on which our codes have disagreed.", "By Löwdin's projections, Cl2's p orbital along the axis of Vzz holds 1.66 electrons, and the two across it 1.95 each on average; Cl3's p orbital along the axis of Vzz holds 1.62 electrons, and the two across it 1.95 each on average; Cl4's p orbital along the axis of Vzz holds 1.64 electrons, and the two across it 1.95 each on average. These counts move charge from anions to cations, so they compare only between sites with like neighbours, and to about 0.03 electron. In our tests such counts followed large changes of a gradient, but not always those of about 10%.", "Where the asymmetry is near 1, Vzz's sign and axis say little.", "The remaining notes are on the crystal's structure and ground state.", "In our tests on crystals of molecules, so narrow a gap in r²SCAN+rVV10 was typically 25 to 40% narrower than HSE06's."]}, "run_times": {"this_property": ["r²SCAN+rVV10 single point with electric field gradients (79 atoms, 50 k-points): 40 s on 16 vCPUs (Intel Xeon).", "r²SCAN+rVV10 single point (79 atoms, 50 k-points): 1.9 min on 16 vCPUs (Intel Xeon).", "Together these used 42 vCPU-minutes."]}}